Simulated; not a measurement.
{"formula": "VFe2Ir", "space_group": "P4/mmm", "property": "magnetic ground state among collinear orders", "method": {"name": "r²SCAN", "program": "dft", "known_error": "On metals of V to Ni other than oxides and halides in our tests, it told rightly whether a magnet has a net moment or is an antiferromagnet in 82 of 96, made strong magnets' net moments 14% too large on average, and gave moments to 13 of 22 that have no magnetic order. Its competing phases and elements may have used any of our builds. Put on one zero, their energies agreed within 0.13 meV per atom in nine of ten, but about one magnetic run in fifty ended in another state."}, "notes": ["The moments are spins alone, and a site's is that within a sphere whose radius is about 0.4 of its atom's shortest bond.", "The values with spin–orbit coupling rest on a further run, with no atom moved and the spins started along c. All the others leave it out.", "Moments that are too large can reverse the polarisation's sign, as they do in iron.", "r²SCAN puts the magnetic metals Cr, Fe and Co too low in energy beside many of their compounds, so one that has been made can seem unstable, most of all where that element is among its competing phases.", "In our tests r²SCAN made most magnetic metals' net moments too large, a few by over half. A weak moment can be several times too large, and even a large one may not be real."], "caution": "Some of these results are doubtful; see the notes after them.", "structure": {"cell": {"a": 3.707, "c": 3.738}, "sites": [["V", "1a", 0, 0, 0], ["Fe", "2e", 0, 0.5, 0.5], ["Ir", "1c", 0.5, 0.5, 0]], "relaxed_in": "r²SCAN", "starting_structure": "a calculated one from the Alexandria database"}, "values": {"magnetic_order": "ferrimagnetic", "kind_of_order_is_decided_in_this_method": true, "net_moment_μB_per_formula_unit": 3.69, "magnetisation_T": 0.84, "site_moments_μB": {"V": -1.64, "Fe": 2.71, "Ir": 0.33}, "spin_polarisation_at_fermi_level_percent": -72, "with_spin_orbit": {"sizes_of_spin_moments_μB": {"V": 1.62, "Fe": 2.7, "Ir": 0.32}, "net_spin_moment_μB_per_formula_unit": 3.67}, "without_it_on_the_same_k_points": {"sizes_of_spin_moments_μB": {"V": 1.64, "Fe": 2.71, "Ir": 0.33}, "net_spin_moment_μB_per_formula_unit": 3.68}, "list_of_orders": [{"order": "the ground state's order (spins opposed in none of the Fe–Fe pairs at 2.62 Å, all of the Fe–V pairs at 2.63 Å and none of the Fe–Fe pairs at 3.75 Å)", "energy_meV_per_magnetic_atom": 0}, {"order": "spins opposed in all of the Fe–Fe pairs at 2.62 Å and none at 3.75 Å (no moment on V)", "energy_meV_per_magnetic_atom": 80}, {"order": "spins opposed in half of the Fe–Fe pairs at 2.62 Å, 3/4 of the Fe–V pairs at 2.63 Å and none of the Fe–Fe pairs at 3.75 Å (0.2 μB on V)", "energy_meV_per_magnetic_atom": 106}]}, "ground_state": {"method": "r²SCAN", "program": "dft", "energy_above_hull_meV_per_atom": 76}, "notes_on_the_results": {"notes": ["By their coarse meshes of k-points, the list's energies can be several meV off.", "The polarisation is averaged over about 0.1 eV, and is negative since it favours the minority spin.", "Spins are opposed in all of the Fe–V pairs at 2.63 Å and in none of the Fe–Fe pairs at 3.71 Å.", "This is the lowest state found from 11 collinear starts. The list's distances and energies, per V or Fe atom, are from rougher runs with fewer k-points, on the structure relaxed from parallel spins. Some spins of a parallel start turned over by themselves, so there is no relaxed parallel state to compare with. The list leaves out further states, from +130 up."]}}